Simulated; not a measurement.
{"formula": "Y6NiGa2", "space_group": "P-62m", "property": "orbital make-up of the electronic states", "method": {"name": "r²SCAN, with Löwdin's projections of the states", "program": "our DFT code", "known_error": "In our tests on 61 crystals, our DFT code and VASP agreed within 0.05 eV on a centre and 1 point on a share nine times in ten, but another choice of orbitals often changes a share by 10 to 60% of itself, and typically moves a centre by 0.1 eV, or by 0.3 for an early metal's d and 0.7 for a metal's p."}, "notes": ["Our DFT code projects the states on free atoms' orbitals, made orthogonal by Löwdin's method, and our own script averages over energy, so counts and shares are approximate.", "A shell's centre is the mean energy of the middle 80% of its filled states, over all its element's atoms, and its marks are the means around their 10% and 90% points. Its count includes its share of the bonds, so a formally empty shell has one too.", "Energies are from the Fermi level, and states are counted down to −12 eV, or −17 for Y 4d, Ga 4s and Ga 4p. A shell may have gaps between its marks, so its centre is a mean and needn't be a level. Weight in a distant band can pull a mark far out, and the centre too.", "Densities of states are of both spins, and are converged to about 5%, except beside narrow peaks and in dips. Those at the Fermi level are averaged over about 0.1 eV, so beside a steep edge they take in its tail.", "The rest of the states lies in shells that aren't named, such as most elements' outer s, or in no orbital, as between the atoms. Most metals' empty p shells aren't projected on, so their neighbours' counts and shares take in part of that weight.", "The d shell of Y is wide enough to take in part of the neighbours' states, so its weight in the filled states and at the Fermi level can be too high.", "The remaining notes are on the crystal's structure and ground state.", "r²SCAN can give a metal moments that are too large, or that the real one lacks, and can choose the wrong order."], "structure": {"cell": {"a": 8.434, "c": 3.777}, "sites": [["Y", "3f", 0.4085, 0, 0], ["Y", "3g", 0.7563, 0, 0.5], ["Ni", "1a", 0, 0, 0], ["Ga", "2d", "1/3", "2/3", 0.5]], "relaxed_in": "r²SCAN", "starting_structure": "a calculated one from the Alexandria database"}, "values": {"filled_shells": {"Y 4d": {"electrons_per_atom": 2.0, "centre_eV": -1.31, "lower_mark_eV": -3.7, "upper_mark_eV": -0.2}, "Ni 3d": {"electrons_per_atom": 8.8, "centre_eV": -1.96, "lower_mark_eV": -2.4, "upper_mark_eV": -1.4}, "Ga 4s": {"electrons_per_atom": 1.2, "centre_eV": -5.97, "lower_mark_eV": -6.8, "upper_mark_eV": -3.8}, "Ga 4p": {"electrons_per_atom": 2.5, "centre_eV": -1.43, "lower_mark_eV": -3.1, "upper_mark_eV": -0.4}}, "states_at_the_fermi_level_per_eV_per_atom": 0.7, "mean_states_per_eV_per_atom_in_ranges_from_the_fermi_level": {"−1.5 to 0 eV": 0.92, "−0.3 to 0 eV": 1.0, "0 to 0.3 eV": 0.66, "0 to 1.5 eV": 0.91}, "shares_at_the_fermi_level_percent": {"Y 4d": 69, "Ga 4p": 14, "Ni 3d": 4, "Ga 4s": 1, "the rest": 13}, "states_at_the_fermi_level_per_eV_per_atom_of_its_element": {"Y 4d": 0.72, "Ni 3d": 0.28, "Ga 4s": 0.021, "Ga 4p": 0.43}}, "ground_state": {"method": "r²SCAN", "program": "our DFT code", "energy_above_hull_meV_per_atom": 45, "magnetic_order": "ferromagnetic"}, "notes_on_the_results": {"notes": ["Within 1.5 eV of the Fermi level the density of states, per eV and atom and averaged over about 0.1 eV, is highest (1.29) at −0.75 eV. It stays above half of that from −1.23 to +0.18 eV. Within 1.5 eV of the Fermi level it is lowest (0.57) at +0.30 eV."]}, "run_times": {"this_property": ["Our DFT code, r²SCAN single point with density of states (9 atoms, 250 k-points, 1,377-point k-mesh for the density of states, spin-polarised): 75 s on 16 vCPUs (AMD EPYC)."]}}